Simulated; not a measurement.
{"formula": "Ti6NiSb2", "space_group": "P-62m", "property": "orbital make-up of the electronic states", "method": {"name": "r²SCAN, with Löwdin's projections of the states", "program": "our DFT code", "known_error": "In our tests on 61 crystals, our DFT code and VASP agreed within 0.05 eV on a centre and 1 point on a share nine times in ten, but another choice of orbitals often changes a share by 10 to 60% of itself, and typically moves a centre by 0.1 eV, or by 0.3 for an early metal's d and 0.7 for a metal's p."}, "notes": ["Our DFT code projects the states on free atoms' orbitals, made orthogonal by Löwdin's method, and our own script averages over energy, so counts and shares are approximate.", "A shell's centre is the mean energy of the middle 80% of its filled states, over all its element's atoms, and its marks are the means around their 10% and 90% points. Its count includes its share of the bonds, so a formally empty shell has one too.", "Energies are from the Fermi level, and states are counted down to −12 eV, or −17 for Ti 3d, Sb 5s and Sb 5p. A shell may have gaps between its marks, so its centre is a mean and needn't be a level. Weight in a distant band can pull a mark far out, and the centre too.", "Densities of states are of both spins, and are converged to about 5%, except beside narrow peaks and in dips. Those at the Fermi level are averaged over about 0.1 eV, so beside a steep edge they take in its tail.", "The rest of the states lies in shells that aren't named, such as most elements' outer s, or in no orbital, as between the atoms. Most metals' empty p shells aren't projected on, so their neighbours' counts and shares take in part of that weight.", "These states are calculated without spin–orbit coupling, which would split Sb 5p."], "caution": "The crystal's structure or ground state is in some doubt; see the notes after the results.", "values": {"filled_shells": {"Ti 3d": {"electrons_per_atom": 3.0, "centre_eV": -1.52, "lower_mark_eV": -4.0, "upper_mark_eV": -0.4}, "Ni 3d": {"electrons_per_atom": 8.7, "centre_eV": -2.85, "lower_mark_eV": -3.3, "upper_mark_eV": -1.7}, "Sb 5s": {"electrons_per_atom": 1.5, "centre_eV": -10.51, "lower_mark_eV": -11.4, "upper_mark_eV": -7.4}, "Sb 5p": {"electrons_per_atom": 3.8, "centre_eV": -3.9, "lower_mark_eV": -5.6, "upper_mark_eV": -1.7}}, "states_at_the_fermi_level_per_eV_per_atom": 0.65, "mean_states_per_eV_per_atom_in_ranges_from_the_fermi_level": {"−1.5 to 0 eV": 1.06, "−0.3 to 0 eV": 0.6, "0 to 0.3 eV": 0.81, "0 to 1.5 eV": 1.03}, "shares_at_the_fermi_level_percent": {"Ti 3d": 87, "Ni 3d": 6, "Sb 5p": 2, "the rest": 6}, "states_at_the_fermi_level_per_eV_per_atom_of_its_element": {"Ti 3d": 0.84, "Ni 3d": 0.32, "Sb 5s": 0.003, "Sb 5p": 0.044}}, "structure": {"cell": {"a": 7.238, "c": 3.463}, "sites": [["Ti", "3f", 0.3928, 0, 0], ["Ti", "3g", 0.7627, 0, 0.5], ["Ni", "1a", 0, 0, 0], ["Sb", "2d", "1/3", "2/3", 0.5]], "relaxed_in": "r²SCAN", "starting_structure": "a calculated one from the Open Quantum Materials Database"}, "ground_state": {"method": "r²SCAN", "program": "our DFT code", "energy_above_hull_meV_per_atom": 0, "magnetic_order": "antiferromagnetic"}, "notes_on_the_results": {"notes": ["Within 1.5 eV of the Fermi level the density of states, per eV and atom and averaged over about 0.1 eV, is highest (1.56) at −0.60 eV. It stays above half of that from −1.43 to −0.33 eV. Within 1.5 eV of the Fermi level it is lowest (0.59) at −0.10 eV.", "The remaining notes are on the crystal's structure and ground state.", "Only some starts reach its moments, and DFT often gives such a metal moments that the real one lacks, so this one's may not be real.", "In its magnetic order, a distortion strains the crystal by up to 0.2%, which is averaged out in the structure that is given."]}, "run_times": {"this_property": ["Our DFT code, r²SCAN single point with density of states (18 atoms, 6×6×6 k-mesh, 11×11×11 k-mesh for the density of states, spin-polarised): 3.8 min on 16 vCPUs (AMD EPYC)."]}}